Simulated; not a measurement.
{"formula": "Rb2LaCeSe4", "space_group": "P2/m", "property": "magnetic ground state among collinear orders", "method": {"name": "r²SCAN+rVV10", "program": "dft", "known_error": "On compounds of Ce, Yb and the actinides in our tests, it told rightly whether a magnet has a net moment or is an antiferromagnet in 29 of 41, and gave moments to 30 of 43 that have no magnetic order. Its competing phases and elements may have used any of our builds. Put on one zero, their energies agreed within 0.13 meV per atom in nine of ten, but about one magnetic run in fifty ended in another state."}, "notes": ["The moments are spins alone, and a site's is that within a sphere whose radius is about 0.4 of its atom's shortest bond.", "r²SCAN leaves the 4f electron of trivalent Ce at the Fermi level, which can make an insulator a metal. A partly filled 4f shell has several states in r²SCAN, and a calculation can end in one that is up to 0.1 eV per atom above the lowest.", "The moment on Ce is the spin alone, without the orbital moment, which opposes the spin and is usually larger."], "caution": "Some of these results are doubtful; see the notes after them.", "values": {"magnetic_order": "antiferromagnetic", "kind_of_order_is_decided_in_this_method": false, "net_moment_μB_per_formula_unit": 0.0, "site_moments_μB": {"Ce": [1.02, -1.02]}, "list_of_orders": [{"order": "the ground state's order (spins opposed in all of the Ce–Ce pairs at 4.42 Å, none at 7.65 Å and all at 8.28 Å)", "energy_meV_per_magnetic_atom": -0.3}, {"order": "spins opposed in all of the Ce–Ce pairs at 4.42 Å, none at 7.65 Å and none at 8.28 Å", "energy_meV_per_magnetic_atom": -0.3}, {"order": "spins opposed in all of the Ce–Ce pairs at 4.42 Å, all at 7.65 Å and none at 8.28 Å", "energy_meV_per_magnetic_atom": -0.2}, {"order": "spins opposed in all of the Ce–Ce pairs at 4.42 Å, all at 7.65 Å and all at 8.28 Å", "energy_meV_per_magnetic_atom": -0.2}, {"order": "parallel spins", "energy_meV_per_magnetic_atom": 0}]}, "structure": {"cell": {"a": 7.651, "b": 4.417, "c": 8.28, "beta": 107.94}, "sites": [["Rb", "1a", 0, 0, 0], ["Rb", "1e", 0.5, 0.5, 0], ["La", "1f", 0, 0.5, 0.5], ["Ce", "1g", 0.5, 0, 0.5], ["Se", "2m", 0.2371, 0, 0.7045], ["Se", "2n", 0.2678, 0.5, 0.2966]], "relaxed_in": "r²SCAN+rVV10", "starting_structure": "a calculated one from the Alexandria database"}, "ground_state": {"method": "r²SCAN+rVV10", "program": "dft", "energy_above_hull_meV_per_atom": 0}, "notes_on_the_results": {"notes": ["By their coarse meshes of k-points, the list's energies can be several meV off.", "The lowest orders that were compared lie within 1 meV per magnetic atom of each other, so in this method the crystal would order only below about 10 K, if at all, unless other pairs of spins couple more strongly.", "The magnetic order is undecided, since the lowest states are too close to rank with confidence. One of them has a net moment of 1.0 μB per formula unit, and the values are for another. Spins are opposed in all of the Ce–Ce pairs at 4.42 Å. The spins form alternating (011) layers, 3.9 Å apart.", "This is the lowest state found from nine collinear starts. The list's distances and energies, per Ce, are from rougher runs with fewer k-points, on the structure relaxed from parallel spins. With the full k-points, and relaxed only where that promised a gain, this state lies 0.3 meV per Ce below parallel spins. Relaxing this order promised next to no gain, so its structure is the one to which the parallel start relaxed. The gap depends on the order: in r²SCAN+rVV10 and on the same k-points, another state, with a net moment of 1.0 μB per formula unit, has a gap that is 0.08 eV narrower. The list leaves out further states, from 0.0 up.", "Beside the open 4f shell of trivalent Ce, the gap in r²SCAN+rVV10 usually opens at the 4f levels, and one of this size was typically a third of HSE06's in our tests."]}}